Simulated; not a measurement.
{"formula": "MnSc2Se4", "space_group": "Fd-3m", "property": "surface energy and band edges", "of": {"face": "(1 1 0)", "termination": "half a plane of Se, with half a plane of Sc at 0.10 Å, half a plane of Se at 0.20 Å and MnScSe2 at 2.07 Å beneath it as cut"}, "method": {"name": "r²SCAN on a slab", "program": "dft", "known_error": "Magnets with a gap are untested, and on ten faces of other crystals ionisation energies were on average 0.8 eV too low in r²SCAN and 0.4 eV off in HSE06, and up to 1.7 and 1.1 too low."}, "notes": ["Those differ slightly, which adds to the error of any difference between the runs, and can by itself fail a check.", "The slab was started in the crystal's magnetic order, and no other was tried at the face.", "The band edges are the crystal's own, and leave out the face's states in the gap.", "The moments are sizes, for each element's outermost atoms, however deep those lie. Each is within a sphere whose radius is about 0.4 of its atom's shortest bond, so a change in that bond at the face changes the value by that alone.", "The cut isn't flat, but goes round some atoms.", "The cut breaks 9.2 Sc–Se (2.71 Å) and 2.3 Mn–Se (2.53 Å) bonds per nm², for the two new faces together.", "The slab's atoms weren't shaken in DFT, so any distortion that orders the orbitals at the face may have been missed. In our tests with a U on six faces whose ions have a choice of orbitals, shaking lowered two surface energies, by 12 and 23%.", "The slab is bare and stoichiometric. A learned potential (PET-OMat) chose its cut and starting positions, from which r²SCAN relaxed it, with its middle held. A reconstruction may have been missed.", "The remaining notes are on the crystal's structure and ground state.", "r²SCAN can choose the wrong magnetic order, or give one to a crystal that really has none."], "caution": "Some of these results are doubtful; see the notes after them.", "values": {"surface_energy_J_per_m2": 0.81, "ionisation_energy_eV": 5.93, "electron_affinity_eV": 4.64, "gap_at_face_eV": 0.86, "filled_surface_states_above_valence_top_eV": 0.43, "tensile_surface_stress_averaged_over_directions_N_per_m": -0.1, "outer_atoms_move_out_from_slab_middle_A": {"Se": 0.11}, "moment_within_spheres_of_topmost_atoms_μB": {"Mn": 4.25}, "their_moment_within_spheres_in_the_crystal_μB": {"Mn": 4.3}}, "structure": {"origin_choice": 2, "cell": {"a": 11.119}, "sites": [["Mn", "8a", 0.125, 0.125, 0.125], ["Sc", "16d", 0.5, 0.5, 0.5], ["Se", "32e", 0.2564, 0.2564, 0.2564]], "relaxed_in": "r²SCAN", "starting_structure": "a calculated one from the Materials Project", "slab": {"atoms": 84, "thickness_A": 23.6, "surface_cell": {"a": 7.86, "b": 11.12, "gamma": 90.0}}}, "ground_state": {"method": "r²SCAN", "program": "dft", "energy_above_hull_meV_per_atom": 0, "magnetic_order": "antiferromagnetic"}, "notes_on_the_results": {"notes": ["A calculation of the band edges in HSE06 failed.", "Another cut of this face gives 0.87 J/m².", "Another cut of this face, which the learned potential puts about as low or lower, wasn't calculated to the end or failed a check.", "The remaining notes are on the crystal's structure and ground state.", "Without a U, the gap in r²SCAN of a compound with moments on an open d shell can be several times too narrow."]}, "run_times": {"this_property": ["The learned potential PET-OMat, first guess at the structure, which DFT may not use (28 atoms): 7 s on 4 vCPUs (AMD EPYC).", "The learned potential PET-OMat, screening and relaxations of candidate slabs, 4 runs: from 59 s (at most 96 atoms, 1 face) to 3.6 min (at most 138 atoms, 2 faces) on 16 vCPUs, summing to 8.8 min.", "r²SCAN single point, 21 runs (spin-polarised): from 26 s (28 atoms, 24 k-points) to 11 min (84 atoms, 35 k-points, cell with vacuum) on 16 vCPUs, summing to 60 min.", "r²SCAN single point, 2 runs (spin-polarised, cell with vacuum): 7.2 min (112 atoms, 28 k-points) and 8.3 min (84 atoms, 35 k-points) on 32 vCPUs (AMD EPYC).", "r²SCAN relaxation in a fixed cell, 8 runs (6 k-points, spin-polarised, cell with vacuum): from 2.4 min (56 atoms, 6 steps) to 13 min (112 atoms, 11 steps) on 16 vCPUs (AMD EPYC), summing to 43 min.", "r²SCAN single point with band energies, 5 runs (spin-polarised): from 14 s (28 atoms, 18 k-points, bands at 1 k-point) to 16 min (112 atoms, 6 k-points, bands at 17 k-points, cell with vacuum) on 16 vCPUs (AMD EPYC), summing to 44 min.", "HSE06 single point (28 atoms, 18 k-points, spin-polarised): 53 s on 32 vCPUs (AMD EPYC).", "HSE06 single point, 2 runs (56 atoms, spin-polarised, cell with vacuum): 45 min (2 k-points) and 96 min (6 k-points) on 32 vCPUs (AMD EPYC).", "r²SCAN single point (84 atoms, 6 k-points, spin-polarised, cell with vacuum): 28 min on 16 vCPUs (AMD EPYC).", "HSE06 single point, unfinished, 2 runs (56 atoms, 6 k-points, spin-polarised, cell with vacuum): 6.3 h each on 32 vCPUs (AMD EPYC).", "Together these used 533 vCPU-hours.", "These runs were for 6 cuts of its faces together."]}}